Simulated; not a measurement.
{"formula": "Mg2Al4Si5O18", "space_group": "Cccm", "property": "band gap", "method": {"name": "HSE06, without phonons or spin–orbit coupling, but for the values that name the coupling", "program": "dft"}, "caution": "The crystal's structure or ground state is in some doubt; see the notes after the results.", "values": {"band_gap_eV": 6.72, "gap_type": "direct", "valence_top_at": "Γ", "conduction_bottom_at": "Γ", "least_direct_gap_eV": 6.72, "band_gap_with_spin_orbit_eV": 6.72}, "structure": {"cell": {"a": 9.721, "b": 17.09, "c": 9.37}, "sites": [["Mg", "8h", 0, 0.1624, 0.25], ["Al", "8k", 0.25, 0.25, 0.25], ["Al", "8l", 0.1916, 0.0508, 0], ["Si", "4a", 0, 0, 0.25], ["Si", "8l", 0.0781, 0.3071, 0], ["Si", "8l", 0.2381, 0.6355, 0], ["O", "8l", 0.0797, 0.6648, 0], ["O", "8l", 0.1851, 0.3774, 0], ["O", "8l", 0.2499, 0.5435, 0], ["O", "16m", 0.0836, 0.0625, 0.1511], ["O", "16m", 0.1028, 0.2524, 0.1413], ["O", "16m", 0.189, 0.1737, 0.3584]], "relaxed_in": "r²SCAN", "starting_structure": "a calculated one from the Materials Project"}, "ground_state": {"method": "r²SCAN", "program": "dft", "energy_above_hull_meV_per_atom": 0, "band_gap_eV": 5.62, "magnetic_order": "none"}, "notes_on_the_results": {"notes": ["Spin–orbit coupling doesn't change the gap in r²SCAN on this structure, and so is taken not to change HSE06's.", "The remaining notes are on the crystal's structure and ground state.", "Learned potentials relaxed some other structures of this formula and put them higher, and DFT didn't calculate them, so one may still be lower."], "on_the_method": {"known_error": "In our tests on 19 crystals other than halides to which it gave over 6 eV, HSE06 missed the measured gap, mostly an edge of absorption, by 0.65 eV on average, and was usually too narrow."}}, "run_times": {"this_property": ["HSE06 single point with band energies (58 atoms, 8 k-points, bands at 2 k-points): 40 s on 32 vCPUs (AMD EPYC).", "r²SCAN+SOC single point with band energies (58 atoms, 16 k-points, with a search for the band edges over many further k-points): 60 s on 16 vCPUs (AMD EPYC).", "Together these used 37 vCPU-minutes.", "Of these, the runs added for a study of the band edges with spin–orbit coupling (methods run: r²SCAN+SOC) used 16 vCPU-minutes.", "A calculation may also rest on runs that weren't added for it."]}}